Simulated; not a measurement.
{"formula": "V2Ni3", "space_group": "Cmcm", "property": "relaxed structure and formation energy", "method": {"name": "r²SCAN", "program": "dft", "known_error": "On magnetic metals in our tests, it missed measured formation enthalpies by 0.08 eV per atom and volumes by 2% on average. Its competing phases and elements may have used any of our builds. Put on one zero, their energies agreed within 0.13 meV per atom in nine of ten, but about one magnetic run in fifty ended in another state."}, "notes": ["A learned potential took the relaxation's first steps, and DFT finished it. No distortion of lower symmetry was looked for, except any that an order of spins or orbitals brings, so the crystal may be unstable against one.", "The hull is built from a list of measured and predicted phases of these elements, in the same method. Most of those were relaxed by a learned potential and then loosely by DFT, which in a few left the potential's cell as it was.", "In our tests the cohesive energies of 22 transition metals missed by 0.4 eV per atom on average, and a compound carries its elements' errors in proportion.", "The states at the Fermi level are averaged over about 0.1 eV.", "A label such as Ni1 counts that element's sites, in the structure's order.", "The formation energy is relative to bcc V and ferromagnetic fcc Ni.", "Our list of phases has no other structure of this formula, so none was compared.", "r²SCAN can give a metal moments that are too large, or that the real one lacks, and can choose the wrong order."], "structure": {"cell": {"a": 12.737, "b": 4.383, "c": 4.118}, "sites": [["V", "8g", 0.1045, 0.1947, 0.25], ["Ni", "4c", 0, 0.6724, 0.25], ["Ni", "8g", 0.2019, 0.6728, 0.25]], "relaxed_in": "r²SCAN", "before_relaxation": {"source": "a calculated one from the Open Quantum Materials Database", "space_group": "Cmcm", "cell": {"a": 12.786, "b": 4.401, "c": 4.125}, "sites": [["V", "8g", 0.1045, 0.1951, 0.25], ["Ni", "4c", 0, 0.6743, 0.25], ["Ni", "8g", 0.2014, 0.6756, 0.25]]}}, "values": {"formation_energy_eV_per_atom": -0.191, "energy_above_hull_meV_per_atom": 27, "cohesive_energy_eV_per_atom": 4.85, "band_gap_eV": 0.0, "states_at_fermi_level_per_eV_per_atom": 0.7, "unenhanced_sommerfeld_coefficient_mJ_per_K2_per_mol_of_atoms": 1.66, "density_g_per_cm3": 8.03, "volume_Å3_per_atom": 11.49, "magnetic_order": "antiferromagnetic", "kind_of_order_is_decided_in_this_method": true, "net_moment_μB_per_formula_unit": 0.0, "dimensions_of_bonding": 3, "is_polar": false, "nearest_neighbours_Å": {"V–Ni": 2.44}, "neighbours": {"V": "9 Ni at 2.44 to 2.65 Å and 3 V (1 at 2.66 and 2 at 2.67 Å) [anticuboctahedron]", "Ni1": "8 V (2 at 2.48, 4 at 2.52 and 2 at 2.65 Å) and 4 Ni (2 at 2.55 and 2 at 2.57 Å) [anticuboctahedron]", "Ni2": "5 V (1 at 2.44, 3 at 2.47 and 1 at 2.60 Å) and 7 Ni at 2.49 to 2.57 Å [anticuboctahedron]"}, "lowest_mixture_of_other_formulas": [{"formula": "VNi2", "space_group": "Immm", "share_of_atoms": 0.75, "formation_energy_eV_per_atom": -0.226, "structure_is_from": "the Materials Project"}, {"formula": "V3Ni2", "space_group": "P2/m", "share_of_atoms": 0.25, "formation_energy_eV_per_atom": -0.192, "structure_is_from": "the Materials Project"}], "energy_above_that_mixture_meV_per_atom": 27}, "run_times": {"relaxation_and_ground_state": ["The learned potential PET-OMat, first guess at the structure, which DFT may not use (10 atoms): 8 s on 4 vCPUs (AMD EPYC).", "r²SCAN single point, 6 runs (10 atoms): from 9 s (270 k-points, light settings) to 31 s (270 k-points, spin-polarised, light settings) on 4 vCPUs, summing to 2.1 min.", "r²SCAN single point, 13 runs (spin-polarised): from 14 s (20 atoms, 144 k-points, light settings) to 43 s (20 atoms, 378 k-points) on 16 vCPUs (AMD EPYC), summing to 5.3 min.", "r²SCAN relaxation, 2 runs (spin-polarised, 6 steps): 17 s (10 atoms, 336 k-points) and 33 s (20 atoms, 168 k-points) on 16 vCPUs (AMD EPYC).", "r²SCAN single point, 3 runs (spin-polarised, light settings): from 39 s to 1.7 min (both of those: 20 atoms, 144 k-points) on 16 vCPUs (AMD EPYC), summing to 3.7 min.", "r²SCAN single point with band energies (20 atoms, 384 k-points, bands at 202 k-points, spin-polarised): 69 s on 16 vCPUs (AMD EPYC).", "Together these used 3.1 vCPU-hours."]}}